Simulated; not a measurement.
{"formula": "NaBeSb", "space_group": "P6_3/mmc", "property": "refractive index and optical absorption", "method": {"name": "r²SCAN by independent particles, moved to HSE06's gap, without excitons, local fields, phonons or spin–orbit coupling", "program": "our DFT code", "known_error": "In our tests on 54 crystals with direct gaps over 1.2 eV, it missed the refractive index measured below the gap by 3% on average, while Abbe numbers were about a quarter too high, and absorption near the edge was often only half the measured."}, "notes": ["If p, d or f levels of Sb form a band edge, spin–orbit coupling mixes them, which can brighten a weak or forbidden transition, though not one that parity forbids.", "The onsets share the error of HSE06's gap. In our tests on 150 semiconductors to which it gave 1 to 4 eV, HSE06 missed the measured gap by 0.3 eV on average, and was up to about 1 eV too narrow in ionic ones.", "Coordinates of k are in the reciprocal axes of the conventional cell.", "The remaining notes are on the crystal's structure and ground state.", "The gap in r²SCAN is typically 20 to 30% too narrow, by our tests.", "With spin–orbit coupling a gap in r²SCAN is usually too narrow, so it needn't be nearer the real one than the gap without."], "caution": "Some of these results are doubtful; see the notes after them.", "structure": {"cell": {"a": 4.153, "c": 9.283}, "sites": [["Na", "2a", 0, 0, 0], ["Be", "2c", "1/3", "2/3", 0.25], ["Sb", "2d", "1/3", "2/3", 0.75]], "relaxed_in": "r²SCAN", "starting_structure": "a measured one from the Crystallography Open Database"}, "values": {"refractive_index_at_long_wavelengths": 2.92, "electronic_permittivity": 8.5, "refractive_index_at_589_nm": 4.39, "refractive_index_at_589_nm_by_polarisation": {"across c": 4.35, "along c": 4.46}, "birefringence_at_long_wavelengths": 0.387, "birefringence_at_589_nm": 0.107, "abbe_number": null, "onset_of_direct_absorption_at_1_per_μm_eV": 2.13, "onset_above_band_gap_eV": 0.65, "onset_of_direct_absorption_at_10_per_μm_eV": 2.16, "direct_absorption_at_589_nm_per_μm": 0, "efficiency_of_an_ideal_solar_cell_0.5_μm_thick_by_direct_absorption_percent": 12.8}, "ground_state": {"method": "r²SCAN", "program": "our DFT code", "energy_above_hull_meV_per_atom": 3, "magnetic_order": "none"}, "notes_on_the_results": {"notes": ["Every transition is moved up by 0.19 eV, which makes the least direct gap 2.13 eV, as in HSE06. The band gap in HSE06 is 1.48 eV, and without phonons nothing is absorbed between the two.", "The transition across r²SCAN's least direct gap, at a point near k = (0.5, 0, 0.22), is weak: its Kane energy 2|p|²/m is 0.98 eV, as a mean over polarisations (0.00 across c and 2.9 along c). The first transition at that point whose mean Kane energy is 1 eV or more lies 0.83 eV higher. But absorption is strong just above that gap, so the transition across the least direct gap doesn't describe the edge.", "Up to 9 eV, the mean ε₂, smoothed, has peaks of 13 at 2.3 eV, 24 at 4.6 eV and 7.9 at 6.1 eV.", "The mean index doesn't rise from 656 nm to 486, where it is 3.61 and 3.06, so it has no Abbe number.", "Sunlight (AM1.5G) offers 29.7 mA/cm² above the band gap of 1.48 eV, of which a film 500 nm thick on a mirror, with no reflection at its front, absorbs 12.0 by direct transitions. With only the radiative loss of a perfect absorber with that gap, a film's efficiency would be 12.8%. With so indirect a gap a real film also absorbs with a phonon's help, as silicon does, and could be far more efficient.", "Spin–orbit coupling, which is left out, narrows the least direct gap by 0.10 eV, and may move the onsets by as much. The absorption at 589 nm could then be much stronger.", "The remaining notes are on the crystal's structure and ground state.", "Only estimates put some other structures of this formula higher, so one may still be lower. They rest partly on a stored DFT result in VASP's r²SCAN+D3, shifted by a fit to the scale of our DFT code's r²SCAN, and partly on a structure that a learned potential relaxed, and DFT didn't."]}, "run_times": {"this_property": ["Our DFT code, HSE06 single point with band energies (6 atoms, 147 k-points, bands at 8 k-points): 15 s on 16 vCPUs (AMD EPYC).", "Our DFT code, r²SCAN single point with independent-particle optics, 2 runs (6 atoms, 147 k-points): 5 s (1 k-point for the optics, 11 empty bands) and 38 s (27 empty bands) on 4 vCPUs (AMD EPYC).", "Together these used 6.9 vCPU-minutes."]}}